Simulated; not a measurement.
{"formula": "C7H5F2NO", "space_group": "P2_1", "property": "electric field gradients and quadrupole couplings", "method": {"name": "r²SCAN+rVV10", "program": "dft", "known_error": "In our tests on 74 crystals, 83 quadrupole couplings of various elements lay typically 10% from the measured ones, and within 25% four times in five, though small ones can be far off."}, "notes": ["The gradients are for atoms at rest. Vzz is the tensor's principal value of largest size. A coupling is the size of eQVzz/h, for the isotope's tabulated quadrupole moment Q (Stone, IAEA, INDC(NDS)-0833, 2021). A site's number counts its element's sites in the structure's order.", "Our tests had no ²H, and no ¹⁴N in a molecule. Where water or a CH₃, NH₃ or NH₄ group turns, a measured coupling is an average, and can be far smaller.", "The remaining notes are on the crystal's structure and ground state.", "In a crystal of molecules, the gap in r²SCAN+rVV10 was typically 35 to 45% narrower than by G₀W₀ in our tests."], "caution": "Some of these results are doubtful; see the notes after them.", "structure": {"cell": {"a": 4.421, "b": 8.45, "c": 8.301, "beta": 98.02}, "sites": [["C", "2a", 0.0661, 0, 0.2399], ["C", "2a", 0.0965, 0.4495, 0.3696], ["C", "2a", 0.0992, 0.7134, 0.2501], ["C", "2a", 0.1427, 0.164, 0.865], ["C", "2a", 0.1507, 0.9079, 0.7452], ["C", "2a", 0.2146, 0.6006, 0.365], ["C", "2a", 0.272, 0.0155, 0.8637], ["H", "2a", 0.1983, 0.3674, 0.4615], ["H", "2a", 0.2114, 0.105, 0.2364], ["H", "2a", 0.2471, 0.79, 0.7439], ["H", "2a", 0.4604, 0.8788, 0.257], ["H", "2a", 0.4619, 0.9861, 0.9556], ["O", "2a", 0.2118, 0.5094, 0.7633], ["N", "2a", 0.2287, 0.8648, 0.249], ["F", "2a", 0.2493, 0.2651, 0.9849], ["F", "2a", 0.4566, 0.6433, 0.473]], "relaxed_in": "r²SCAN+rVV10", "starting_structure": "a measured one from the Crystallography Open Database"}, "values": {"sites": {"C1": {"Vzz_1e21_V_per_m2": 3.8, "asymmetry": 0.64}, "C2": {"Vzz_1e21_V_per_m2": 2.01, "asymmetry": 0.36}, "C3": {"Vzz_1e21_V_per_m2": -1.75, "asymmetry": 0.96}, "C4": {"Vzz_1e21_V_per_m2": 4.09, "asymmetry": 0.99}, "C5": {"Vzz_1e21_V_per_m2": 3.13, "asymmetry": 0.14}, "C6": {"Vzz_1e21_V_per_m2": 4.1, "asymmetry": 0.99}, "C7": {"Vzz_1e21_V_per_m2": 2.16, "asymmetry": 0.34}, "H1": {"Vzz_1e21_V_per_m2": 2.9, "asymmetry": 0.07, "isotope": "2H", "quadrupole_coupling_size_MHz": 0.2, "highest_NQR_line_MHz": 0.154}, "H2": {"Vzz_1e21_V_per_m2": 2.55, "asymmetry": 0.07, "isotope": "2H", "quadrupole_coupling_size_MHz": 0.176, "highest_NQR_line_MHz": 0.135}, "H3": {"Vzz_1e21_V_per_m2": 2.75, "asymmetry": 0.06, "isotope": "2H", "quadrupole_coupling_size_MHz": 0.19, "highest_NQR_line_MHz": 0.146}, "H4": {"Vzz_1e21_V_per_m2": 2.98, "asymmetry": 0.2, "isotope": "2H", "quadrupole_coupling_size_MHz": 0.206, "highest_NQR_line_MHz": 0.165}, "H5": {"Vzz_1e21_V_per_m2": 2.84, "asymmetry": 0.06, "isotope": "2H", "quadrupole_coupling_size_MHz": 0.196, "highest_NQR_line_MHz": 0.15}, "O": {"Vzz_1e21_V_per_m2": -14.1, "asymmetry": 0.27, "isotope": "17O", "quadrupole_coupling_size_MHz": 8.74, "highest_NQR_line_MHz": 2.59}, "N": {"Vzz_1e21_V_per_m2": -7.33, "asymmetry": 0.5, "Vzz_axis": "at 88° to the line to its nearest atom, an H", "isotope": "14N", "quadrupole_coupling_size_MHz": 3.62, "highest_NQR_line_MHz": 3.17}, "F1": {"Vzz_1e21_V_per_m2": 27.7, "asymmetry": 0.18}, "F2": {"Vzz_1e21_V_per_m2": 27.6, "asymmetry": 0.16}}}, "ground_state": {"method": "r²SCAN+rVV10", "program": "dft", "energy_above_hull_meV_per_atom": 311, "magnetic_order": "none"}, "notes_on_the_results": {"notes": ["By Löwdin's projections, N's p orbital along the axis of Vzz holds 1.59 electrons, and the two across it 1.24 each on average. These counts move charge from anions to cations, so they compare only between sites with like neighbours, and to about 0.03 electron. In our tests such counts followed large changes of a gradient, but not always those of about 10%.", "Where the asymmetry is near 1, Vzz's sign and axis say little.", "The remaining notes are on the crystal's structure and ground state.", "Its volume ends 7% smaller and its cell's c ends 7% shorter than in the measured structure from which it began. The calculation leaves out thermal and zero-point expansion."]}, "run_times": {"this_property": ["r²SCAN+rVV10 single point with electric field gradients (32 atoms, 144 k-points): 16 s on 16 vCPUs (AMD EPYC).", "r²SCAN+rVV10 single point (32 atoms, 144 k-points): 25 s on 16 vCPUs (AMD EPYC).", "Together these used 11 vCPU-minutes."]}}